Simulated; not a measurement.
{"step": "Al(CH3CH(CH2)CH3)2(Cp)* → Al(CH3CH(CH2)CH3)(Cp)* + CH3CH(CH2)CH3*", "abbreviations": {"CH3CH(CH2)CH3": "isobutyl, C4H9", "Cp": "cyclopentadienyl, C5H5"}, "face": "NiAl(100)", "about": "Part of a network of reactions for the thermal atomic layer deposition of NiAl on itself. The slab was cut from the crystal at rev-vdW-DF2's lattice (a = 2.881 Å), and is 8.6 Å thick, with its lowest 57% of atoms held and Al outermost. In rev-vdW-DF2 its surface energy is 26% above that of the lowest face that was tried, (110), at chemical potentials midway between those of the film's equilibria with its two neighbouring solids. In rev-vdW-DF2's tests of this slab with Cl, CO and an adatom, a finer k-mesh than the energies' moved an energy of adsorption by up to 0.02 eV (1.4%), a wider cell (where the site was the same) by 0.007 eV (0.4%), and more held layers by 0.03 eV (1.9%), where the percentages are of those energies' mean size.", "method": "Plane-wave PAW DFT in our DFT code. rev-vdW-DF2 made the structures and vibrations, from starts that learned potentials proposed, and r²SCAN+rVV10, optB88-vdW and RPBE are single points on those structures. optB88-vdW is close kin to rev-vdW-DF2, so their agreement shows little, and RPBE has no dispersion, so it binds large fragments too weakly. A star marks what is adsorbed. Each fragment is alone in its cell on a clean face, where a film that grows is crowded and rough. Energies are electronic, with no zero-point energy unless they say so. The slab is Al72Ni54, with its lowest 72 atoms held, in a cell of 1.49 nm² by 30 Å, with a dipole correction. Its k-mesh is 2×2 shifted for structures and 3×3 shifted for energies, which are extrapolated from a Gaussian smearing of 0.2 eV. Each energy had a search for lower electronic states. rev-vdW-DF2's also tested for a magnet, and the other methods have spin only where it found one. Wavenumbers are with the slab held still, so by the reduced mass the stretch of a bond to one of its atoms is too low, by up to about half where that atom is much the lighter. Reactants and products are each at their lowest found, and apart, from runs that aren't among those timed here. Free molecules and solids were relaxed in rev-vdW-DF2 too, in cells and meshes of their own, and each method has one cutoff for them and the slab. Atoms count as bonded within 1.22 times the sum of their covalent radii plus 0.1 Å, and hollows of different stacking aren't told apart.", "search": "The learned potential PET-MAD began 18 scans and 40 guesses with the bonds half made, and refined the lowest, which it also tried at 24 other places. Another learned potential climbed from 32 copies of the lowest tops. A second search began from a low pose of Al(CH3CH(CH2)CH3)2(Cp)* that DFT had relaxed. DFT tried 5 of the lowest paths, and a lower one may exist. Moves between sites and conformers are taken to be faster than the step. One calculator jumped between all these structures, which is the likely cause of any warning on its trajectory's energy.", "known_errors": ["Against 15 barriers of small molecules on Ru, Rh, Ir and NiAl, derived from measurements (three are those of functionals that match molecular beams, one of them RPBE), the mean absolute error was 0.41 eV (46% of the mean size) in rev-vdW-DF2, 0.50 (55%) in r²SCAN+rVV10, 0.35 (39%) in optB88-vdW and 0.16 (18%) in RPBE. On average rev-vdW-DF2 put the 7 from the gas 0.56 eV (77%) too low, the 5 splittings on the surface 0.29 eV (31%) too low and the 3 recombinations 0.28 eV (22%) too high. In rev-vdW-DF2, 29 differences between them of over 0.2 eV (0.87 on average) were 58% off, and 86% had the right sign. So rev-vdW-DF2 missed our pass mark (0.2 eV and 25%, with differences under 50% off and 85% right in sign). RPBE met it. Trends between faces are barely tested. No measured case had a halogen, a precursor or a large ligand, or was on Mo or a silicide.", "In all 26 whole reactions that were checked against tabulated enthalpies (of metal halides, carbonyls and RuO₄), all four methods put the way from the gaseous precursor to the film too far uphill, by a mean 1.6 to 1.9 eV a molecule (47% to 57% of the mean size). Their spread doesn't show this error, and how it's shared among the steps is unknown.", "A random 162 steps were searched again on PET-MAD alone, about three times as hard and from another seed. In rev-vdW-DF2 its top was over 0.1 eV lower (about 14% of a typical barrier) in 24, and that much higher in 11. Only 10 of the lower ones were converged saddles that lead to the products, and those were at most 0.5 eV lower.", "As a test of the program alone, VASP made r²SCAN+rVV10 single points on the same structures for 1099 steps of smaller fragments without spin. Its barriers differed from our DFT code's by a mean 0.004 eV (0.6% of their mean size), and by at most 0.03."], "outcome": "The top is a saddle that was converged on DFT's forces, with a negative curvature along its mode. DFT relaxations from its two sides gave the structures before and after it. Those could stop at 0.05 eV/Å, so either may be a shelf and no true minimum.", "top_above_the_reactants_eV": {"r²SCAN+rVV10": 0.59, "optB88-vdW": 0.83, "RPBE": 0.91}, "top_above_the_free_molecule_eV": {"r²SCAN+rVV10": -2.45, "optB88-vdW": -2.26, "RPBE": 0.08, "signs": "differ, but only by RPBE's"}, "reaction_energy_eV": {"rev-vdW-DF2": -0.48, "r²SCAN+rVV10": -0.44, "optB88-vdW": -0.47, "RPBE": -0.66, "range": "0.22 eV, 43% of their mean size (0.04 eV without RPBE)", "signs": "agree"}, "rates": {"about": "By transition-state theory, at kT/h over the highest in free energy of the top and the two sides, with no tunnelling, diffusion or count of equivalent paths. Where two fragments meet, a constant is per site, and is to be multiplied by both coverages. The adsorbate's atoms vibrate harmonically on a rigid slab, with imaginary modes and those under 50 cm⁻¹ raised to that, which understates the entropy of what is loosely bound.", "°C": [200, 300, 400], "forward": {"rev-vdW-DF2_zero_point_change_to_the_top_eV": -0.04, "rev-vdW-DF2_prefactor_over_the_top_at_300_°C_per_s": "1.0e+12", "log10_rate_constant_per_s": {"rev-vdW-DF2": [4.6, 5.9, 6.9], "r²SCAN+rVV10": [6.1, 7.2, 7.9], "optB88-vdW": [3.6, 5.1, 6.1], "RPBE": [2.7, 4.4, 5.5], "range": [3.4, 2.8, 2.4], "range_without_RPBE": [2.5, 2.1, 1.8]}}, "backward": {"rev-vdW-DF2_zero_point_change_to_the_top_eV": 0.0, "rev-vdW-DF2_prefactor_over_the_top_at_300_°C_per_s": "7.4e+11", "log10_rate_constant_per_s": {"rev-vdW-DF2": [-1.1, 1.2, 2.8], "r²SCAN+rVV10": [0.9, 2.8, 4.2], "optB88-vdW": [-2.0, 0.4, 2.2], "RPBE": [-4.9, -2.0, 0.1], "range": [5.8, 4.8, 4.1], "range_without_RPBE": [2.9, 2.4, 2.0]}}, "from_the_gas": {"about": "Of an ideal gas that is trapped at every collision, and then either leaves or takes this step, on 15 sites a nm².", "collisions_per_site_and_s_at_10_Pa": [5600.0, 5100.0, 4700.0], "log10_chance_per_collision": {"rev-vdW-DF2": [0.0, 0.0, 0.0], "r²SCAN+rVV10": [0.0, 0.0, 0.0], "optB88-vdW": [0.0, 0.0, 0.0], "RPBE": [-8.4, -8.4, -8.3], "range": [8.4, 8.4, 8.3], "range_without_RPBE": [0.0, 0.0, 0.0]}}}, "in_rev-vdW-DF2": {"apart": {"Al(CH3CH(CH2)CH3)2(Cp)*": "Al to 2 Al; C to 1 Al (×5)", "Al(CH3CH(CH2)CH3)(Cp)*": "Al to 2 Al; C to 1 Al (×4)", "CH3CH(CH2)CH3*": "C to 1 Al"}, "along_the_path": {"before": {"eV_against_the_top_on_the_structures_mesh": -0.5, "parting_Al1–C15_Å": 2.31, "bonded": "Al to 4 Al and 1 Ni; C to 1 Al (×6)"}, "top": {"eV_against_the_top_on_the_structures_mesh": 0.0, "parting_Al1–C15_Å": 3.61, "bonded": "Al to 4 Al and 1 Ni; C to 1 Al (×5); C to 2 Al"}, "after": {"eV_against_the_top_on_the_structures_mesh": -0.98, "parting_Al1–C15_Å": 4.38, "bonded": "Al to 4 Al; C to 1 Al (×6)"}}, "at_the_top": {"bonds_to_the_slab_Å": {"Al1–Ni(s)": [2.53], "Al1–Al(s)": [2.63, 2.67, 2.9, 2.93], "C2–Al(s)": [2.45], "C15–Al(s)": [2.2, 2.32], "C28–Al(s)": [2.05], "C32–Al(s)": [2.13], "C34–Al(s)": [2.04], "C36–Al(s)": [2.03]}, "own_bonds_Å": {"Al1–C2": 2.1, "C2–C5": 1.55, "C5–C7": 1.53, "C5–C11": 1.53, "C15–C18": 1.53, "C18–C20": 1.53, "C18–C24": 1.53, "Al1–C30": 1.95, "C28–C30": 1.53, "Al1–C32": 2.4, "C30–C32": 1.55, "C32–C34": 1.57, "C28–C36": 1.55, "C34–C36": 1.57}, "bader_charge_e": -3.12, "bader_charges_e": {"Al1": 1.79, "C2": -0.81, "C5": 0.07, "C7": 0.02, "C11": 0.01, "C15": -0.79, "C18": 0.07, "C20": 0.02, "C24": 0.01, "C28": -0.58, "C30": -0.63, "C32": -0.69, "C34": -0.61, "C36": -0.61}, "work_function_eV": {"clean": 4.24, "with_it": 3.75}, "d_band_centre_of_the_bonded_atoms_when_clean_eV": -1.96, "largest_move_of_a_slab_atom_Å": 0.64, "wavenumbers_cm-1": "88i 50 60 66 69 77 89 121 140 153 163 169 193 212 225 228 235 241 260 273 280 305 310 362 378 381 407 411 415 484 508 511 533 540 651 669 715 792 804 806 824 858 887 892 897 910 924 928 935 937 941 953 971 984 995 997 1015 1047 1054 1125 1129 1132 1140 1155 1160 1162 1175 1178 1188 1218 1278 1283 1286 1305 1338 1344 1346 1360 1366 1371 1423 1423 1431 1433 1444 1447 1448 1452 2661 2722 2761 2850 2867 2887 2901 2908 2909 2917 2923 2932 2949 2956 2962 2965 2969 2979 2988 2989 2994 2998 3034", "structure_Å": "Al1 0.00 0.00 1.73; C2 1.95 -0.04 2.51; H3 1.75 0.78 3.24; H4 2.87 0.38 2.03; C5 2.35 -1.31 3.29; H6 2.13 -2.20 2.66; C7 1.56 -1.44 4.60; H8 0.48 -1.45 4.44; H9 1.80 -0.59 5.26; H10 1.84 -2.36 5.13; C11 3.85 -1.32 3.59; H12 4.15 -2.24 4.12; H13 4.13 -0.45 4.21; H14 4.45 -1.27 2.66; C15 0.99 3.47 1.91; H16 2.07 3.80 1.96; H17 1.12 2.47 2.37; C18 0.17 4.39 2.83; H19 -0.36 5.13 2.20; C20 1.07 5.18 3.79; H21 0.47 5.86 4.41; H22 1.81 5.78 3.23; H23 1.62 4.50 4.46; C24 -0.89 3.60 3.59; H25 -0.43 2.85 4.25; H26 -1.52 4.26 4.20; H27 -1.56 3.05 2.89; C28 -2.76 -0.55 2.03; H29 -3.38 0.20 2.54; C30 -1.44 -0.83 2.74; H31 -1.52 -0.88 3.84; C32 -0.99 -2.16 2.08; H33 -0.25 -2.72 2.67; C34 -2.31 -2.98 1.85; H35 -2.42 -3.69 2.69; C36 -3.46 -1.93 1.87; H37 -4.15 -2.13 2.71; Ni(s) -0.17 0.26 -0.78; Al(s) -0.36 -2.04 0.05; Al(s) -0.20 2.45 0.20; Al(s) 2.03 0.11 0.06; Al(s) -2.43 0.10 0.11; Al(s) 1.74 4.17 -0.03; Al(s) -2.36 -3.95 0.05; Al(s) -4.39 -1.95 0.06"}}, "notes": ["Whatever has over nine atoms other than H is in a wider cell than the rest. Each energy is taken against its own cell's clean slab.", "No barrier was sought between the gas and its adsorbed state."], "doubts": ["Some of these results are doubtful; see the notes after them."], "notes_on_the_results": {"doubts": ["Al(CH3CH(CH2)CH3)2(Cp)* is 0.34 eV higher in rev-vdW-DF2 in the lowest pose found with no bond past the usual limit.", "Al(CH3CH(CH2)CH3)2(Cp)* has a ring that lies on the slab, and holds its Al by only one carbon, so it's well on the way to splitting.", "Al(CH3CH(CH2)CH3)(Cp)* has a ring that lies on the slab, and holds its Al by only one carbon, so it's well on the way to splitting."]}, "run_times": ["a search for a fragment's poses with the learned potential PET-MAD (163 atoms): 2,250 s on 16 vCPUs (Intel Xeon).", "a search for a step's saddles with the learned potential PET-MAD, 2 runs (163 atoms): 3,003 to 3,228 s each on 16 vCPUs (AMD EPYC).", "rev-vdW-DF2 search for a saddle and its ends in our DFT code, with the learned potential PET-MAD choosing the steps, 3 runs (163 atoms): 1,901 to 3,037 s each on 16 vCPUs (AMD EPYC, Intel Xeon).", "rev-vdW-DF2 relaxation of a slab in our DFT code (126 atoms): 69 s on 16 vCPUs (Intel Xeon).", "rev-vdW-DF2 single point on a slab in our DFT code, with a search for lower electronic states, 3 runs (126 to 163 atoms): 56 to 1,028 s each on 16 vCPUs (AMD EPYC, Intel Xeon).", "r²SCAN+rVV10 single point on a slab in our DFT code, with a search for lower electronic states, 2 runs (126 to 163 atoms): 351 to 724 s each on 16 vCPUs (AMD EPYC, Intel Xeon).", "optB88-vdW single point on a slab in our DFT code, with a search for lower electronic states, 2 runs (126 to 163 atoms): 117 to 435 s each on 16 vCPUs (Intel Xeon).", "RPBE single point on a slab in our DFT code, with a search for lower electronic states, 2 runs (126 to 163 atoms): 76 to 78 s each on 16 vCPUs (AMD EPYC).", "searches for saddles and their ends with a learned potential, and not DFT (163 atoms): 40 s on one shared H100.", "rev-vdW-DF2 force constants of an adsorbate by finite differences in our DFT code, 7 runs (163 atoms): 845 to 1,538 s each on 16 vCPUs (AMD EPYC, Intel Xeon)."]}